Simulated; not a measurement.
{"formula": "Tl2MnBr4", "space_group": "P2_1/m", "property": "electric field gradients and quadrupole couplings", "method": {"name": "r²SCAN+U+rVV10 (U = 1.7 eV on Mn)", "program": "dft", "known_error": "In our tests on 74 crystals, none a known magnet or with a U, 83 quadrupole couplings lay typically 10% from the measured ones, but small ones can be far off, and in four salts with nearly degenerate d orbitals Fe's Mössbauer splittings were mostly 1.6 to 3 times too large."}, "notes": ["The gradients are for atoms at rest. Vzz is the tensor's principal value of largest size. A coupling is the size of eQVzz/h, for the isotope's tabulated quadrupole moment Q (Stone, IAEA, INDC(NDS)-0833, 2021). A site's number counts its element's sites in the structure's order.", "Spin–orbit coupling is left out, which can move the gradients at and beside Tl. In our tests it moved some heavy elements' by next to nothing, and Bi's in Bi₂Se₃ by over half.", "We haven't compared a gradient at Tl1 and Tl2 with measurement, so the known error doesn't cover it.", "The gradients are those of the magnetic state, whose order, uneven filling of the orbitals or slight distortion can give a site a gradient or an asymmetry that the structure's symmetry forbids. Where it makes a site's atoms differ, the largest is given. An NQR line leaves out the hyperfine field of that order, which would split it.", "The remaining notes are on the crystal's structure and ground state.", "In our tests on five chlorides and bromides, the gap in r²SCAN with a U was up to 1.5 eV too narrow.", "With spin–orbit coupling a gap in r²SCAN+U+rVV10 is usually too narrow, so it needn't be nearer the real one than the gap without.", "r²SCAN+U+rVV10 can choose the wrong magnetic order, or give one to a crystal that really has none."], "caution": "Some of these results are doubtful; see the notes after them.", "values": {"sites": {"Tl1": {"Vzz_1e21_V_per_m2": -7.31, "asymmetry": 0.85}, "Tl2": {"Vzz_1e21_V_per_m2": -4.49, "asymmetry": 0.42}, "Mn": {"Vzz_1e21_V_per_m2": 1.15, "asymmetry": 0.43, "isotope": "55Mn", "quadrupole_coupling_size_MHz": 9.17, "highest_NQR_line_MHz": 2.66}, "Br1": {"Vzz_1e21_V_per_m2": 15.1, "asymmetry": 0.01, "Vzz_axis": "towards a neighbouring Mn", "isotope": "79Br", "quadrupole_coupling_size_MHz": 112, "highest_NQR_line_MHz": 56.2}, "Br2": {"Vzz_1e21_V_per_m2": 13.9, "asymmetry": 0.24, "Vzz_axis": "towards a neighbouring Mn", "isotope": "79Br", "quadrupole_coupling_size_MHz": 104, "highest_NQR_line_MHz": 52.3}, "Br3": {"Vzz_1e21_V_per_m2": 7.03, "asymmetry": 0.31, "Vzz_axis": "towards a neighbouring Mn", "isotope": "79Br", "quadrupole_coupling_size_MHz": 52.5, "highest_NQR_line_MHz": 26.7}}}, "structure": {"cell": {"a": 7.15, "b": 7.352, "c": 9.288, "beta": 109.24}, "sites": [["Tl", "2e", 0.2055, 0.25, 0.0438], ["Tl", "2e", 0.272, 0.25, 0.575], ["Mn", "2e", 0.7845, 0.25, 0.2081], ["Br", "2e", 0.5687, 0.25, 0.3696], ["Br", "2e", 0.6047, 0.25, 0.9272], ["Br", "4f", -0.0247, 0.0092, 0.7237]], "relaxed_in": "r²SCAN+U+rVV10 (U = 1.7 eV on Mn)", "starting_structure": "a calculated one from the Alexandria database"}, "ground_state": {"method": "r²SCAN+U+rVV10", "program": "dft", "energy_above_hull_meV_per_atom": 49, "magnetic_order": "antiferromagnetic"}, "notes_on_the_results": {"notes": ["By Löwdin's projections, Br1's p orbital along the axis of Vzz holds 1.76 electrons, and the two across it 1.87 each on average; Br2's p orbital along the axis of Vzz holds 1.76 electrons, and the two across it 1.87 each on average; Br3's p orbital along the axis of Vzz holds 1.81 electrons, and the two across it 1.81 each on average. These counts move charge from anions to cations, so they compare only between sites with like neighbours, and to about 0.03 electron. In our tests an imbalance of under 0.2 electron followed the gradient poorly.", "Where the asymmetry is near 1, Vzz's sign and axis say little."]}, "run_times": {"this_property": ["r²SCAN+U+rVV10 single point with electric field gradients (14 atoms, 90 k-points, spin-polarised): 38 s on 16 vCPUs (AMD EPYC).", "r²SCAN+U+rVV10 single point (14 atoms, 90 k-points, spin-polarised): 41 s on 16 vCPUs (AMD EPYC).", "Together these used 21 vCPU-minutes."]}}